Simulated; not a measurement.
{"material": "Pt₅Al₃", "family": "alloyed compounds of solder joints and wire bonds", "design": {"compound": "Pt5Al3", "pad_additive": "none", "pad_percent": 50, "solder_additive": "none", "solder_percent": 20}, "formula": "Pt5Al3", "started_from": "a structure of the plain compound from a list of calculated crystals, which a learned potential may have relaxed", "space_group_of_that_start": "Pbam", "method": "r²SCAN, at 0 K, with the cell and atoms relaxed and without spin–orbit coupling", "check_against_measurements": {"summary": "For plain compounds the change of volume passed its check against diffraction, where differences between two missed by 1.6 percentage points (root mean square, 106 crystals), or 2.1 for those of Fe and Co (19). So did an additive's effect on it in alloys without Fe or Co, missing by 0.8 in 10 series. The heat was compared with calorimetry on 52 crystals, and on 11 additions, whose effects it missed by 3.7 kJ for each mole of atoms, against a bar of 2.5, and the energy above rivals is unchecked.", "properties": {"change of volume": {"bar": "missed, with an error in an additive's effect of 1.01 percentage points in alloys with Fe or Co, the only ones that missed, against a bar of 1 and 1.7 for predicting no change", "least_change_taken_as_resolved": "2.2 percentage points"}, "heat of reaction": {"bar": "missed, with an error in a change of 11 kJ for each mole of atoms, against a bar of 8 and 27 for predicting no change", "least_change_taken_as_resolved": "11.1 kJ/mol of atoms"}}}, "warnings": "The compound is in the lowest of the ordered structures that were tried, which isn't always the one that is known, and it may form only when hot or under pressure. Most measured compounds of Cu, Ni, Fe and Co give out more heat than is calculated, so a positive heat needn't mean that one doesn't form. The rivals are the elements and a list of binary compounds, calculated in the same way, with no solid solutions or ternary compounds. Phonons aren't tested.", "volume_change_on_forming_from_the_solid_elements_percent": -6.42, "heat_of_formation_kJ_per_mole_of_atoms": -92.65, "energy_above_its_rivals_kJ_per_mole_of_atoms": -0.31, "rivals_lowest_mixture_by_shares_of_the_atoms": {"Pt2Al": 0.75, "PtAl": 0.25}, "largest_move_of_an_atom_on_relaxing_angstrom": 0.02, "largest_strain_of_the_cells_shape_percent": 0.2, "passes_the_test_of_stability": true, "test_of_stability": "On relaxing, no atom moves by over 0.6 Å and the cell's shape strains by at most 12%. The crystal also lies at most 5 kJ for each mole of atoms above its rivals, or, if the compound without additives already lies above its own rivals, at most 5 kJ more than that.", "volume_cubic_angstrom_per_atom": 14.528, "density_g_per_cm3": 15.093, "structure_before_relaxing": {"cell_angstrom": [[5.4704, 0.0, 0.0], [0.0, 10.8552, 0.0], [0.0, 0.0, 3.9968]], "symbols": ["Al", "Al", "Al", "Al", "Al", "Al", "Pt", "Pt", "Pt", "Pt", "Pt", "Pt", "Pt", "Pt", "Pt", "Pt"], "fractional_positions": [[0.68275, 0.64082, 0.5], [0.31725, 0.35918, 0.5], [0.18275, 0.85918, 0.5], [0.81725, 0.14082, 0.5], [0.0, 0.5, 0.0], [0.5, 0.0, 0.0], [0.79535, 0.3936, 0.5], [0.20465, 0.6064, 0.5], [0.29535, 0.1064, 0.5], [0.70465, 0.8936, 0.5], [0.93144, 0.73374, 0.0], [0.06856, 0.26626, 0.0], [0.43144, 0.76626, 0.0], [0.56856, 0.23374, 0.0], [0.0, 0.0, 0.0], [0.5, 0.5, 0.0]]}, "structure_after_relaxing": {"cell_angstrom": [[5.4237, -0.0, 0.0], [-0.0, 10.7957, 0.0], [0.0, 0.0, 3.9699]], "symbols": ["Al", "Al", "Al", "Al", "Al", "Al", "Pt", "Pt", "Pt", "Pt", "Pt", "Pt", "Pt", "Pt", "Pt", "Pt"], "fractional_positions": [[0.68361, 0.63939, 0.5], [0.31639, 0.36061, 0.5], [0.18361, 0.86061, 0.5], [0.81639, 0.13939, 0.5], [0.0, 0.5, 0.0], [0.5, -0.0, 0.0], [0.79213, 0.39258, 0.5], [0.20787, 0.60742, 0.5], [0.29213, 0.10742, 0.5], [0.70787, 0.89258, 0.5], [0.9309, 0.73146, 0.0], [0.0691, 0.26854, -0.0], [0.4309, 0.76854, -0.0], [0.5691, 0.23146, 0.0], [-0.0, -0.0, 0.0], [0.5, 0.5, 0.0]]}, "unused_percentage": "Where the design's additive is \"none\", nothing is added, and the percentage beside it has no effect.", "run_times": ["r²SCAN relaxation of the cell, 2 runs (16 atoms): 60 to 153 s each on 16 vCPUs (Intel Xeon).", "r²SCAN bands in the DFT code (16 atoms): 33 s on 16 vCPUs (AMD EPYC)."]}